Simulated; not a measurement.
{"formula": "UO2Br2", "space_group": "Pnma", "property": "refractive index and optical absorption", "method": {"name": "r²SCAN by independent particles, moved to HSE06's gap, without excitons, local fields, phonons or spin–orbit coupling", "program": "dft", "known_error": "In our tests on 54 crystals with direct gaps over 1.2 eV, it missed the refractive index measured below the gap by 3% on average, while Abbe numbers were about a quarter too high, and absorption near the edge was often only half the measured."}, "notes": ["The onsets share the error of HSE06's gap. In our three tests on gaps that end in an empty f level, HSE06 without spin–orbit coupling lay 0 to 1.1 eV above the measured optical gap.", "The remaining notes are on the crystal's structure and ground state.", "Where empty 5f levels set the gap, that in r²SCAN can be far narrower than a hybrid functional's, and we haven't tested it against measurement.", "With spin–orbit coupling a gap in r²SCAN is usually too narrow, so it needn't be nearer the real one than the gap without."], "caution": "Some of these results are doubtful; see the notes after them.", "structure": {"cell": {"a": 5.93, "b": 8.93, "c": 8.914}, "sites": [["U", "4c", 0.0708, 0.25, 0.0739], ["O", "4c", 0.2822, 0.25, 0.9382], ["O", "4c", 0.3567, 0.25, 0.2787], ["Br", "8d", 0.2082, 0.5584, 0.1182]], "relaxed_in": "r²SCAN", "starting_structure": "a guess, made by putting other elements into another crystal's structure, and relaxing or resizing it with learned potentials"}, "values": {"refractive_index_at_long_wavelengths": 2.14, "electronic_permittivity": 4.56, "refractive_index_at_589_nm": 2.36, "refractive_index_at_589_nm_by_polarisation": {"along a": 2.16, "along b": 2.73, "along c": 2.15}, "birefringence_at_long_wavelengths": 0.332, "birefringence_at_589_nm": 0.581, "abbe_number": null, "onset_of_direct_absorption_at_1_per_μm_eV": 2.69, "onset_above_band_gap_eV": 0.04, "onset_of_direct_absorption_at_10_per_μm_eV": 2.76, "direct_absorption_at_589_nm_per_μm": 0, "efficiency_of_an_ideal_solar_cell_0.5_μm_thick_by_direct_absorption_percent": 9.0}, "ground_state": {"method": "r²SCAN", "program": "dft", "energy_above_hull_meV_per_atom": 0, "magnetic_order": "none"}, "notes_on_the_results": {"notes": ["Every transition is moved up by 1.09 eV, which makes the least direct gap 2.65 eV, as in HSE06. That is also its band gap.", "The transition across r²SCAN's least direct gap, at Γ, is forbidden or nearly so: its Kane energy 2|p|²/m is under 0.01 eV. No transition at that point up to 3.0 eV higher has a mean Kane energy of 1 eV.", "Some polarisation reaches 1 per μm at 2.67 eV, and at 2.78 eV all of them do, a spread of 0.10 eV. By axis, it is first reached at 2.78 eV along a, 2.67 eV along b and 2.72 eV along c.", "Up to 10 eV, the mean ε₂, smoothed by 0.1 eV, has peaks of 6.7 at 3.1 eV, 1.5 at 4.9 eV, 1.9 at 6.7 eV and 7.0 at 9.1 eV.", "The mean index rises by 0.3674 from 656 to 486 nm, for an Abbe number of 3.7, which doesn't count, since the crystal absorbs at or near those wavelengths.", "Sunlight (AM1.5G) offers 4.6 mA/cm² above the band gap of 2.65 eV, of which a film 500 nm thick on a mirror, with no reflection at its front, absorbs 4.2. With only the radiative loss of a perfect absorber with that gap, a film's efficiency would be 9.0%.", "With an empty 5f shell, the real absorption can begin far under HSE06's gap. UO₃'s begins about 1 eV under it (Wei et al., Chem. Sci. 16, 6744, 2025), and uranyl salts absorb from 2.5 eV (Skrodzki et al., Sci. Rep. 8, 11629, 2018), though our HSE06 gives UO₂F₂ a gap of 5.0 eV. If p, d or f levels of uranium form a band edge, spin–orbit coupling mixes them, which can brighten a weak or forbidden transition, though not one that parity forbids, and can shrink the spread between polarisations. r²SCAN misplaces the f levels of uranium, so the transitions from or to them are unreliable.", "Spin–orbit coupling, which is left out, narrows the least direct gap by 0.39 eV, and may move the onsets by as much. A solar cell's efficiency could be far from this one."]}, "run_times": {"this_property": ["HSE06 single point with band energies (20 atoms, 36 k-points, bands at 7 k-points): 2.3 min on 32 vCPUs (AMD EPYC).", "r²SCAN single point with independent-particle optics (20 atoms, 54 k-points, 215 bands, k·p interpolation between the k-points): 4.4 min on 4 vCPUs (Intel Xeon).", "r²SCAN single point with independent-particle optics (20 atoms, 54 k-points, 1 k-point for the optics, 82 empty bands): 53 s on 4 vCPUs (Intel Xeon).", "Together these used 95 vCPU-minutes."]}}